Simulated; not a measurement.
{"formula": "BaV2F7", "space_group": "P2_1/c", "property": "refractive index and optical absorption", "method": {"name": "r²SCAN+U by independent particles, moved to HSE06's gap, without excitons, local fields, phonons or spin–orbit coupling", "program": "dft", "known_error": "We have no test on magnets, and in our tests on 54 other crystals with direct gaps over 1.2 eV, it missed the refractive index measured below the gap by 3% on average."}, "notes": ["HSE06 can hold up moments and open a false gap in a compound that is really a metal, as many with one d electron or a mixed valence are.", "The onsets share the error of HSE06's gap. In our tests on 44 magnetic insulators of 3d metals, HSE06 missed the measured gap, mostly an edge of absorption, by 0.7 eV on average, and was usually too wide.", "Coordinates of k are in the reciprocal axes of the conventional cell.", "The remaining notes are on the crystal's structure and ground state.", "In our tests on five chlorides and bromides, the gap in r²SCAN with a U was up to 1.5 eV too narrow. We have tested no fluoride, whose gap may be several eV too narrow.", "r²SCAN+U can choose the wrong magnetic order, or give one to a crystal that really has none."], "caution": "Some of these results are doubtful; see the notes after them.", "values": {"refractive_index_at_long_wavelengths": 2.13, "electronic_permittivity": 4.55, "refractive_index_at_589_nm": 1.21, "refractive_index_at_589_nm_by_polarisation": {"at 4° from c": 0.93, "along b": 1.24, "nearly perpendicular to the bc plane": 1.41}, "birefringence_at_long_wavelengths": 0.564, "birefringence_at_589_nm": 0.472, "abbe_number": null, "onset_of_direct_absorption_at_1_per_μm_eV": 1.01, "onset_above_band_gap_eV": 0.01, "onset_of_direct_absorption_at_10_per_μm_eV": 1.04, "direct_absorption_at_589_nm_per_μm": 0, "efficiency_of_an_ideal_solar_cell_0.5_μm_thick_by_direct_absorption_percent": 18.1}, "structure": {"cell": {"a": 5.52, "b": 10.979, "c": 9.029, "beta": 94.79}, "sites": [["Ba", "4e", 0.2279, 0.1657, 0.0355], ["V", "4e", 0.1747, 0.5652, 0.1202], ["V", "4e", 0.3143, 0.619, 0.7396], ["F", "4e", 0.0098, 0.5138, 0.7176], ["F", "4e", 0.1153, 0.7342, 0.211], ["F", "4e", 0.1443, 0.0958, 0.5057], ["F", "4e", 0.296, 0.5944, 0.526], ["F", "4e", 0.3409, 0.6447, 0.9525], ["F", "4e", 0.3866, 0.2137, 0.7738], ["F", "4e", 0.4988, 0.5313, 0.2409]], "relaxed_in": "r²SCAN+U (U = 1 eV on V)", "starting_structure": "a guess, made by putting other elements into another crystal's structure, and relaxing or resizing it with learned potentials"}, "ground_state": {"method": "r²SCAN+U", "program": "dft", "energy_above_hull_meV_per_atom": 0, "magnetic_order": "ferromagnetic", "kind_of_order_is_decided_in_this_method": false}, "notes_on_the_results": {"notes": ["Every transition is moved up by 0.82 eV, which makes the least direct gap 1.01 eV, as in HSE06. That is also its band gap, to within 0.02 eV.", "The transition across r²SCAN+U's least direct gap, at a point near k = (0.42, 0, −0.17), is forbidden or nearly so: its Kane energy 2|p|²/m is under 0.01 eV. No transition at that point up to 3.0 eV higher has a mean Kane energy of 1 eV. But absorption is strong just above that gap, so the transition across the least direct gap doesn't describe the edge.", "The polarisations' onsets lie close together: their spread, from where one reaches 1 per μm to where all do, is 0.02 eV.", "Up to 8 eV, the mean ε₂, smoothed by 0.1 eV, has peaks of 8.8 at 1.2 eV, 0.50 at 3.8 eV, 0.19 at 4.5 eV and 0.35 at 6.4 eV.", "The mean index rises by 0.4044 from 656 to 486 nm, for an Abbe number of 0.5, which doesn't count, since the crystal absorbs at or near those wavelengths.", "Sunlight (AM1.5G) offers 48.2 mA/cm² above the band gap of 1.00 eV, of which a film 500 nm thick on a mirror, with no reflection at its front, absorbs 28.3. With only the radiative loss of a perfect absorber with that gap, a film's efficiency would be 18.1%. That is as uncertain as the absorption near the edge.", "The shift exceeds the gap that it corrects, so the strength of the absorption near the edge is uncertain. Where that absorption is strong, the index is uncertain too, even at long wavelengths. In a magnet one shift for all transitions is crude, and those within an ion's own shell, which colour many such crystals, are missing.", "The remaining notes are on the crystal's structure and ground state.", "The magnetic order is undecided, since the lowest states are too close to rank with confidence.", "The gap depends on the order: in r²SCAN+U and on the same k-points, another state, with opposed spins and no net moment, has a gap that is 0.09 eV wider."]}, "run_times": {"this_property": ["HSE06 single point with band energies, 2 runs (40 atoms, 16 k-points, bands at 6 k-points, spin-polarised): 1.9 to 2.8 min each on 32 vCPUs.", "PBEsol+U single point, 2 runs (40 atoms, 6 k-points, spin-polarised): 26 to 38 s each on 4 vCPUs (Intel Xeon).", "PBEsol+U search for the lowest filling of the orbitals (40 atoms, 6 k-points, spin-polarised, light settings): 18 min on 4 vCPUs (Intel Xeon).", "r²SCAN+U single point with independent-particle optics (40 atoms, 72 k-points, 358 bands, k·p interpolation between the k-points, spin-polarised): 2.4 min on 16 vCPUs (AMD EPYC).", "r²SCAN+U single point with independent-particle optics (40 atoms, 72 k-points, 1 k-point for the optics, 106 empty bands, spin-polarised): 2.6 min on 16 vCPUs (AMD EPYC).", "Together these used 5.2 vCPU-hours."]}}